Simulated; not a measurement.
{"formula": "AgAlSi2O6", "space_group": "C2/c", "property": "band gap", "method": {"name": "HSE06, without phonons or spin–orbit coupling, but for the values that name the coupling", "program": "dft"}, "notes": ["Coordinates of k are in the reciprocal axes of the conventional cell."], "values": {"band_gap_eV": 4.18, "gap_type": "indirect", "valence_top_at": "zone-boundary point k = (0, 1, 0)", "conduction_bottom_at": "Γ", "least_direct_gap_eV": 4.49, "least_direct_gap_at": "Γ", "band_gap_with_spin_orbit_eV": 4.15}, "structure": {"cell": {"a": 9.943, "b": 10.891, "c": 5.254, "beta": 113.27}, "sites": [["Ag", "4e", 0, 0.093, 0.25], ["Al", "4e", 0, 0.7737, 0.25], ["Si", "8f", 0.2013, 0.4184, 0.1791], ["O", "8f", 0.0925, 0.3061, 0.0517], ["O", "8f", 0.1272, 0.125, 0.7018], ["O", "8f", 0.1775, 0.4773, 0.4426]], "relaxed_in": "r²SCAN", "starting_structure": "a calculated one from the Alexandria database"}, "ground_state": {"method": "r²SCAN", "program": "dft", "energy_above_hull_meV_per_atom": 45, "band_gap_eV": 2.91, "magnetic_order": "none"}, "notes_on_the_results": {"notes": ["The gap with spin–orbit coupling is HSE06's, less the 0.03 eV that the coupling takes from the gap in r²SCAN on this structure."], "on_the_method": {"known_error": "In our tests on crystals other than halides to which it gave 4 to 6 eV, HSE06 missed 14 measured band gaps by 0.4 eV on average, nearly always too narrow, and 28 edges of absorption by as much, either way."}}, "run_times": {"this_property": ["HSE06 single point with band energies (20 atoms, 36 k-points, bands at 4 k-points): 29 s on 16 vCPUs (AMD EPYC).", "r²SCAN+SOC single point with band energies (20 atoms, 36 k-points, with a search for the band edges over many further k-points): 24 s on 16 vCPUs (AMD EPYC).", "Together these used 14 vCPU-minutes.", "Of these, the runs added for a study of the band edges with spin–orbit coupling (methods run: r²SCAN+SOC) used 6.4 vCPU-minutes.", "A calculation may also rest on runs that weren't added for it."]}}